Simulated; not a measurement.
{"formula": "Tl3Ac2BiS6", "space_group": "C2/m", "property": "relaxed structure and formation energy", "method": {"name": "r²SCAN+rVV10", "program": "dft", "known_error": "On compounds with a large volume per atom in our tests, it missed measured formation enthalpies by 0.06 eV per atom and volumes by 1.7% on average."}, "notes": ["A learned potential took the relaxation's first steps, and DFT finished it. No distortion of lower symmetry was looked for, except any that an order of spins or orbitals brings, so the crystal may be unstable against one.", "The values with spin–orbit coupling rest on a further run, with no atom moved. All the others leave it out. In our tests on four compounds of Pb, formation energies lay 0.12 eV per atom below measured enthalpies on average without the coupling, and 0.03 below with it.", "The hull is built from a list of measured and predicted phases of these elements, in the same method. Most of those were relaxed by a learned potential and then loosely by DFT, which in a few left the potential's cell as it was.", "Without spin–orbit coupling, which lowers free atoms of Tl, Pb, Bi and Po, the cohesive energy is too high.", "A label such as Tl1 counts that element's sites, in the structure's order.", "Our list of phases has no other structure of this formula, so none was compared.", "Actinium has no stable isotope, so this crystal is radioactive.", "Without spin–orbit coupling, the gap in r²SCAN+rVV10 of a compound of Pb, Bi or Po can be far wider than the real one, as it is in PbTe and Bi₂Te₃.", "With spin–orbit coupling a gap in r²SCAN+rVV10 is usually too narrow, so it needn't be nearer the real one than the gap without."], "values": {"formation_energy_eV_per_atom": -1.31, "energy_above_hull_meV_per_atom": 40, "cohesive_energy_eV_per_atom": 4.29, "band_gap_eV": 1.62, "gap_is_direct": false, "least_direct_gap_eV": 2.09, "density_g_per_cm3": 6.91, "volume_Å3_per_atom": 29.42, "magnetic_order": "none", "formation_energy_with_spin_orbit_eV_per_atom": -1.241, "band_gap_with_spin_orbit_eV": 1.21, "least_direct_gap_with_spin_orbit_eV": 1.67, "dimensions_of_bonding": 3, "is_polar": false, "nearest_neighbours_Å": {"Bi–S": 2.85, "Ac–S": 2.97, "Tl–S": 3.21}, "neighbours": {"Tl1": "6 S (4 at 3.22 and 2 at 3.31 Å) [TlS₆ octahedron, angles 80 to 100°]", "Tl2": "6 S (2 at 3.21, 2 at 3.23 and 2 at 3.33 Å) [TlS₆ octahedron, angles 80 to 98°]", "Bi": "6 S (4 at 2.85 and 2 at 2.87 Å) [BiS₆ octahedron]", "Ac": "6 S (2 at 2.97, 2 at 2.98 and 2 at 2.99 Å) [AcS₆ octahedron, angles 83 to 95°]", "S1": "1 Bi at 2.87 Å, 2 Ac at 2.99 Å and 3 Tl (2 at 3.21 and 1 at 3.31 Å)", "S2": "1 Bi at 2.85 Å, 2 Ac at 2.97 and 2.98 Å and 3 Tl (1 at 3.22, 1 at 3.23 and 1 at 3.33 Å)"}, "lowest_mixture_of_other_formulas": [{"formula": "TlAc5S8", "space_group": "I-4", "share_of_atoms": 0.467, "formation_energy_eV_per_atom": -2.343, "structure_is_by_analogy": true}, {"formula": "Tl4Bi2S5", "space_group": "Pnma", "share_of_atoms": 0.458, "formation_energy_eV_per_atom": -0.49, "structure_is_from": "the Materials Project"}, {"formula": "Tl2S", "space_group": "P3", "share_of_atoms": 0.075, "formation_energy_eV_per_atom": -0.418, "structure_is_from": "the Materials Project"}], "energy_above_that_mixture_meV_per_atom": 40}, "structure": {"cell": {"a": 7.461, "b": 12.905, "c": 7.741, "beta": 108.7}, "sites": [["Tl", "2a", 0, 0, 0], ["Tl", "4g", 0, 0.3324, 0], ["Bi", "2d", 0, 0.5, 0.5], ["Ac", "4h", 0, 0.1666, 0.5], ["S", "4i", 0.2518, 0, 0.7175], ["S", "8j", 0.2311, 0.3398, 0.7122]], "relaxed_in": "r²SCAN+rVV10", "before_relaxation": {"source": "a calculated one from the Alexandria database", "space_group": "C2/m", "cell": {"a": 7.517, "b": 13.006, "c": 7.855, "beta": 108.58}, "sites": [["Tl", "2a", 0, 0, 0], ["Tl", "4g", 0, 0.3338, 0], ["Bi", "2d", 0, 0.5, 0.5], ["Ac", "4h", 0, 0.1668, 0.5], ["S", "4i", 0.2487, 0, 0.7131], ["S", "8j", 0.2309, 0.339, 0.7092]]}}, "notes_on_the_results": {"notes": ["Through its 6 S, each Tl shares edges with 6 Tl, 2 Bi and 4 Ac, and corners with 2 Bi and 4 Ac. Through its 6 S, Bi shares edges with 6 Tl and 6 Ac, and corners with 6 Tl. Through its 6 S, Ac shares edges with 6 Tl, 3 Bi and 3 Ac, and corners with 6 Tl.", "The formation energy is relative to hcp Tl, rhombohedral Bi, fcc Ac and orthorhombic S₈.", "No moments survive from a start with parallel spins.", "The band gap is indirect, from the zone-boundary point k = (0, 0, 0.5) to the zone-boundary point k = (0, 1, 0). The least direct gap lies at the zone-boundary point k = (0, 1, 0). Here k is in the reciprocal axes of the conventional cell."]}, "run_times": {"relaxation_and_ground_state": ["The learned potential PET-MAD, first guess at the structure, which DFT may not use (12 atoms): 15 s on 4 vCPUs (AMD EPYC).", "r²SCAN+rVV10 single point, 2 runs (12 atoms, 3×3×3 k-mesh): 37 s and 50 s (spin-polarised) on 4 vCPUs (Intel Xeon).", "r²SCAN+rVV10 relaxation, 2 runs (12 atoms): 27 s (5×5×5 k-mesh, 2 steps) and 79 s (3×3×3 k-mesh, 10 steps) on 16 vCPUs (AMD EPYC).", "r²SCAN+rVV10 single point with band energies, 2 runs (12 atoms, 3×3×3 k-mesh): 15 s (bands at 70 k-points) and 20 s (bands at 29 k-points) on 16 vCPUs.", "r²SCAN+rVV10 single point with band energies (12 atoms, 3×3×3 k-mesh, bands at 15 k-points): 37 s on 4 vCPUs (Intel Xeon).", "r²SCAN+rVV10+SOC single point with band energies, 2 runs (12 atoms, 3×3×3 k-mesh): 59 s (bands at 11 k-points) and 7.0 min (with a search for the band edges over many further k-points) on 16 vCPUs (Intel Xeon).", "Together these used 2.9 vCPU-hours."]}}